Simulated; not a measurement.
{"formula": "Bi12FeO20", "space_group": "I222", "property": "lattice thermal conductivity", "of": {"temperature_K": 300}, "method": {"name": "the phonons' Boltzmann equation with three-phonon, four-phonon and isotope scattering but none by spins, and wave-like tunnelling between branches, on forces from r²SCAN+U", "program": "The DFT code, phono3py 4.13 and FourPhonon 1.3, with our own scripts for the force constants", "known_error": "In our test of r²SCAN near 300 K on 7 crystals with such strongly damped phonons, it was typically a factor of 1.4 from the measured value, and mostly too low. None of those was a metal or a magnet, or held hydrogen."}, "notes": ["The crystal is taken as perfectly ordered, and any mixing of its elements on one kind of site, as in a solid solution, would usually lower the conductivity, and greatly if their masses differ widely.", "The conductivity is a mean over directions, for the perfect lattice as it is at 0 K, whether or not that survives to this temperature.", "The force constants were fitted to the forces in 70 randomly displaced supercells, with Born charges found by perturbation theory with PBEsol+U, on the crystal as relaxed in that, with a U of 3.5 eV on Fe.", "The forces are those of the ferromagnetic state that was calculated, at 0 K. Heat that the spins carry is left out, and so is their scattering of phonons. That scattering would lower the lattice's part, above all where the spins are disordered. In our test at 300 K, MnF₂, MnO and MnTe, and NiO and Fe₂O₃ with a U, came out at 0.7 to 1.4 times their measured conductivities, but Cr₂O₃ at 3.4 times.", "The strongest bonds set the cubic forces' share, which says little of a loosely held atom.", "The carriers' medians are weighted by the heat that each mode carries, and that of the free path needn't be the product of the other two. These medians follow whichever modes still carry the heat, so more scattering can raise them.", "Branches are counted from the lowest at each wavevector.", "The phonons' mesh has 250 wavevectors, and a listed mode's share of the heat is that of all its equivalent wavevectors together. The modes nearest Γ also stand for the longer waves that the mesh misses, so their shares, and those of the lowest frequencies, depend on the mesh. The four-phonon rates are sampled at random, so the lifetime and share of a mode that is scattered mostly that way can be far off.", "Tunnelling between branches is in the conductivity, and is left out of the shares of the heat and of the medians.", "The grains' walls are taken to scatter every phonon. The values by axis within one grain have the bulk crystal's tunnelling.", "An element's sites are numbered in the order in which the structure lists them.", "The heat capacity and the diffusivity too are the vibrations' alone.", "Wavevectors q are in the reciprocal axes of the conventional cell.", "The vibrations are calculated without spin–orbit coupling, which can shift them with such heavy atoms.", "The remaining notes are on the crystal's structure and ground state.", "In our tests on oxides, the gap in r²SCAN with a U missed measured ones by 0.5 eV on average, and was about as often too wide as too narrow.", "r²SCAN+U can choose the wrong magnetic order, or give one to a crystal that really has none.", "With a U, an order of the d orbitals can distort a crystal far more than it really does."], "caution": "Some of these results are doubtful; see the notes after them.", "structure": {"cell": {"a": 10.168, "b": 10.181, "c": 10.26}, "sites": [["Bi", "8k", 0.0177, 0.1761, 0.6811], ["Bi", "8k", 0.1752, 0.3183, 0.9825], ["Bi", "8k", 0.1805, 0.4829, 0.322], ["Fe", "2a", 0, 0, 0], ["O", "8k", 0.0112, 0.3688, 0.2558], ["O", "8k", 0.0864, 0.1103, 0.1078], ["O", "8k", 0.136, 0.2518, 0.5123], ["O", "8k", 0.1959, 0.1969, 0.8031], ["O", "8k", 0.2469, 0.4894, 0.8675]], "relaxed_in": "r²SCAN+U (U = 2.5 eV on Fe)", "starting_structure": "a guess, made by putting other elements into another crystal's structure, and relaxing or resizing it with learned potentials"}, "values": {"conductivity_W_per_m_K": 0.87, "conductivity_by_axis_W_per_m_K": {"a": 0.84, "b": 0.86, "c": 0.91}, "isotopically_pure_conductivity_W_per_m_K": 0.87, "conductivity_in_100_nm_grains_W_per_m_K": 0.83, "conductivity_by_axis_within_one_100_nm_grain_W_per_m_K": {"a": 0.79, "b": 0.83, "c": 0.87}, "frequency_below_which_heat_is_carried_in_100_nm_grains_cm-1": {"50%": 29, "90%": 295}, "percent_of_heat_by_the_lowest_three_branches_in_100_nm_grains": 61, "lattice_thermal_diffusivity_mm2_per_s": 0.4, "isochoric_heat_capacity_MJ_per_m3_K": 2.18, "heat_carriers": {"median_free_path_nm": 8.4, "median_speed_km_per_s": 1.5, "median_lifetime_ps": 4.6, "percent_of_heat_capacity_that_carries_half_the_heat": 0.45}, "frequency_below_which_heat_is_carried_cm-1": {"50%": 27, "90%": 264}, "percent_of_heat_by_frequency_cm-1": {"0 to 50": 69, "50 to 100": 9, "100 to 150": 5, "150 to 200": 2, "200 to 250": 3, "250 to 300": 2, "300 to 350": 3, "350 to 400": 1, "over 400": 5}, "percent_of_heat_by_branch": {"1": 18, "2": 28, "3": 20, "4": 1, "5": 1, "6": 1, "7 to 99": 32}, "modes_that_carry_the_most_heat": [{"branch": 3, "at": "q = (1/5, 0, 0)", "equivalent_wavevectors": 2, "frequency_cm-1": 22, "speed_km_per_s": 3.2, "lifetime_ps": 12, "percent_of_heat": 4.4}, {"branch": 2, "at": "q = (1/5, 0, 1/5)", "equivalent_wavevectors": 4, "frequency_cm-1": 19, "speed_km_per_s": 1.9, "lifetime_ps": 13, "percent_of_heat": 3.1}, {"branch": 3, "at": "q = (1/5, 1/5, 0)", "equivalent_wavevectors": 4, "frequency_cm-1": 29, "speed_km_per_s": 2.8, "lifetime_ps": 6.2, "percent_of_heat": 3.1}, {"branch": 2, "at": "q = (1/5, 1/5, 0)", "equivalent_wavevectors": 4, "frequency_cm-1": 20, "speed_km_per_s": 2.0, "lifetime_ps": 11, "percent_of_heat": 2.8}, {"branch": 2, "at": "q = (0, 0, 1/5)", "equivalent_wavevectors": 2, "frequency_cm-1": 11, "speed_km_per_s": 1.6, "lifetime_ps": 29, "percent_of_heat": 2.8}, {"branch": 2, "at": "q = (1/5, 1/5, 1/5)", "equivalent_wavevectors": 8, "frequency_cm-1": 22, "speed_km_per_s": 1.7, "lifetime_ps": 8.3, "percent_of_heat": 2.8}, {"branch": 2, "at": "q = (1/5, 0, 0)", "equivalent_wavevectors": 2, "frequency_cm-1": 12, "speed_km_per_s": 1.7, "lifetime_ps": 26, "percent_of_heat": 2.8}, {"branch": 3, "at": "q = (0, 0, 1/5)", "equivalent_wavevectors": 2, "frequency_cm-1": 23, "speed_km_per_s": 3.4, "lifetime_ps": 6.5, "percent_of_heat": 2.7}], "heat_capacity_weighted_anharmonic_linewidth_percent_of_frequency": 7.5, "cubic_forces_at_classical_thermal_displacements_percent_of_harmonic": 16, "four_phonon_percent_of_heat_carrying_phonons_scattering": 25, "tunnelling_percent_of_conductivity": 64}, "ground_state": {"method": "r²SCAN+U", "program": "dft", "energy_above_hull_meV_per_atom": 18, "magnetic_order": "ferromagnetic", "kind_of_order_is_decided_in_this_method": false}, "notes_on_the_results": {"notes": ["The conductivity would be 15% higher without four-phonon scattering, and unchanged in the relaxation-time approximation.", "Our own correction for the longest sound waves, which phono3py's mesh samples poorly, gives 6% of the conductivity.", "Tunnelling isn't calculated again for the mean values without four-phonon scattering, with one isotope of each element and in grains, but is held at 0.56 W/(m K).", "By the fitted force constants, the lowest optical mode at Γ is 38 cm⁻¹, with 93% of its kinetic energy on Bi (46% on Bi2 and 30% on Bi1); and the lowest mode of the waves that double the cell, at the zone-boundary point q = (0, 0, 1), is 23 cm⁻¹, with 93% of its kinetic energy on Bi (57% on Bi1 and 25% on Bi3). Under 40 cm⁻¹ the fit can be off by tens of cm⁻¹, and can hide a weak instability.", "At 300 K its phonons are strongly damped. Heat then also shifts their frequencies, which is left out, and can change the value by a third or more.", "A separate calculation of its harmonic spectrum, by frozen waves, found no imaginary mode at its own wavevectors.", "The remaining notes are on the crystal's structure and ground state.", "The crystal's relaxation began in space group I23 with 33 atoms in the primitive cell, and didn't keep that symmetry.", "The magnetic order is undecided, since the lowest states are too close to rank with confidence. The spins lie 8.8 Å or more apart and hardly couple, so they would be paramagnetic at all but the lowest temperatures.", "The gap depends on the order: in r²SCAN+U and on the same k-points, another state, with opposed spins and no net moment, has a gap that is 0.06 eV wider.", "The ground state's band edges weren't searched for again with spin–orbit coupling, so its gap with that may be too wide."]}, "run_times": {"this_property": ["Drawing of randomly displaced supercells: 5 s on 4 vCPUs (AMD EPYC).", "r²SCAN+U single point, 74 runs (spin-polarised): from 41 s (132 atoms, 2 k-points) to 14 min (165 atoms, 12 k-points) on 16 vCPUs (AMD EPYC), summing to 3.1 h.", "PBEsol+U single point, 2 runs (33 atoms, 3×3×3 k-mesh, spin-polarised): 50 to 63 s each on 4 vCPUs (AMD EPYC).", "PBEsol+U single point, 2 runs (33 atoms, spin-polarised): 35 s (72 k-points) and 56 s (128 k-points) on 16 vCPUs (AMD EPYC).", "PBEsol+U search for the lowest filling of the orbitals (33 atoms, 4 k-points, spin-polarised, light settings): 25 s on 4 vCPUs (AMD EPYC).", "PBEsol+U relaxation (33 atoms, 32 k-points, spin-polarised, 7 steps): 52 s on 16 vCPUs (AMD EPYC).", "PBEsol+U single point with band energies, 3 runs (33 atoms, 72 k-points, spin-polarised): from 39 s (bands at 13 k-points) to 78 s (bands at 51 k-points) on 16 vCPUs (AMD EPYC), summing to 2.9 min.", "PBEsol+U DFPT permittivity and Born charges with their ground state (33 atoms, 72 k-points, 192-point k-mesh for the field's response in a reduced basis, spin-polarised): 24 min on 32 vCPUs (AMD EPYC).", "phono3py and FourPhonon, phonon Boltzmann transport with three-phonon scattering and randomly sampled four-phonon processes, after a fit of force constants to given forces (33 atoms, 250 three-phonon q-points): 12 min on 16 vCPUs (Intel Xeon).", "Together these used 68 vCPU-hours."]}}